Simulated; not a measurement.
{"formula": "Al4GeS7", "space_group": "Pmn2_1", "property": "dielectric response", "method": {"name": "r²SCAN perturbation theory, at 0 K", "program": "dft", "known_error": "In our tests against measurements, in r²SCAN, electronic permittivities of main-group and closed-shell compounds were typically 4% too high (65 crystals), and static ones under 20 were 4% off (85, mostly measured at room temperature)."}, "notes": ["The indices and the reflectance, at normal incidence, hold well below the gap and above the vibrations, and the polarisability is by Clausius and Mossotti's relation. A single permittivity is a mean over directions, and the single index and the reflectance follow from the mean electronic permittivity. The principal indices are listed lowest first, and the birefringence is their spread.", "Tensors have x along a and y in the plane of a and b, and a Born tensor is that of the atom at its site's listed position, with a row for each direction of the field. An element's sites are numbered in the structure's order.", "The listed frequencies are harmonic, at Γ and transverse, with each degenerate set given once. Stability away from Γ wasn't calculated.", "The static permittivity is for a cell that keeps its shape, so it leaves out any part from a piezoelectric strain.", "The remaining notes are on the crystal's structure and ground state.", "The gap in r²SCAN is typically 20 to 30% too narrow, by our tests."], "caution": "Some of these results are doubtful; see the notes after them.", "structure": {"cell": {"a": 15.062, "b": 6.283, "c": 6.061}, "sites": [["Al", "4b", 0.1219, 0.1763, 0], ["Al", "4b", 0.2497, 0.3281, 0.4698], ["Ge", "2a", 0, 0.6766, 0.6667], ["S", "2a", 0, 0.324, 0.8476], ["S", "4b", 0.1165, 0.825, 0.9052], ["S", "4b", 0.1253, 0.1848, 0.3623], ["S", "4b", 0.2456, 0.3288, 0.8528]], "relaxed_in": "r²SCAN", "starting_structure": "a calculated one from the Alexandria database"}, "values": {"static_permittivity": 8.42, "electronic_permittivity": 4.64, "ionic_permittivity": 3.78, "refractive_index": 2.15, "principal_refractive_indices": [2.097, 2.181, 2.183], "birefringence": 0.086, "reflectance_below_the_gap": 0.134, "electronic_polarisability_Å3_per_formula_unit": 37.5, "static_permittivity_tensor": [[8.96, 0, 0], [0, 9.27, 0], [0, 0, 7.03]], "electronic_permittivity_tensor": [[4.76, 0, 0], [0, 4.77, 0], [0, 0, 4.4]], "born_charges_e": [{"site": "Al1", "mean": 2.67, "tensor": [[2.4, 0.18, 0.58], [-0.34, 2.9, -0.02], [-0.11, -0.03, 2.7]]}, {"site": "Al2", "mean": 2.6, "tensor": [[2.89, -0.13, -0.36], [-0.25, 2.21, 0.14], [0.23, 0, 2.69]]}, {"site": "Ge", "mean": 2.3, "tensor": [[2.74, 0, 0], [0, 2.73, 0.18], [0, 0.06, 1.44]]}, {"site": "S1", "mean": -1.89, "tensor": [[-2.03, 0, 0], [0, -2.5, 1.22], [0, 0.66, -1.15]]}, {"site": "S2", "mean": -1.97, "tensor": [[-2.59, -0.23, -0.97], [-0.04, -2.24, -0.53], [-0.59, -0.36, -1.06]]}, {"site": "S3", "mean": -1.74, "tensor": [[-1.69, -0.38, -0.59], [-0.24, -1.27, -0.29], [-0.37, -0.28, -2.25]]}, {"site": "S4", "mean": -1.77, "tensor": [[-1.37, -0.4, 0.38], [-0.34, -1.71, -0.18], [0.37, -0.14, -2.21]]}], "infrared_active_frequencies_cm-1": [52, 58, 65, 69, 73, 75, 85, 89, 107, 115, 118, 121, 127, 133, 133, 136, 149, 159, 160, 179, 188, 196, 200, 212, 253, 255, 256, 263, 296, 321, 327, 347, 359, 366, 381, 382, 389, 407, 409, 410, 424, 431, 438, 441, 445, 450, 481, 485, 487, 506, 512, 550], "permittivity_that_each_adds": [0.26, 0.26, 0.01, 0.03, 0.02, 0.0, 0.06, 0.38, 0.27, 0.04, 0.1, 0.13, 0.03, 0.01, 0.02, 0.08, 0.0, 0.02, 0.04, 0.03, 0.0, 0.03, 0.07, 0.07, 0.01, 0.03, 0.0, 0.04, 0.0, 0.0, 0.05, 0.15, 0.06, 0.02, 0.0, 0.02, 0.24, 0.0, 0.01, 0.4, 0.01, 0.02, 0.1, 0.22, 0.0, 0.01, 0.2, 0.01, 0.01, 0.03, 0.15, 0.01], "other_optical_frequencies_cm-1": [26, 66, 80, 109, 119, 147, 168, 193, 226, 287, 361, 384, 404, 422, 457, 492, 503], "highest_polar_longitudinal_frequency_cm-1": 553}, "ground_state": {"method": "r²SCAN", "program": "dft", "energy_above_hull_meV_per_atom": 56, "magnetic_order": "none"}, "notes_on_the_results": {"notes": ["The k-mesh may be coarse for the vibrations. It wasn't refined further, since a small error in their forces would change the static permittivity by under 4%.", "Of the 3.78 that the ions add to the mean permittivity, 0.40 comes from the vibration at 410 cm⁻¹ (kinetic energy 53% Al and 47% S) and 0.38 from that at 89 cm⁻¹ (55% S, 31% Ge and 14% Al). The lowest vibration that adds 0.1 or more is at 52 cm⁻¹ (79% S and 13% Ge), and adds 0.26. The polar vibrations' mean frequency, weighted by what each adds and taken over inverse squares, is 110 cm⁻¹.", "The lowest optical vibration's kinetic energy is 71% S, 16% Al and 13% Ge, and the highest one's 61% Al and 39% S."]}, "run_times": {"this_property": ["r²SCAN DFPT Γ-point phonons, permittivity and Born charges with their ground state (24 atoms, 18 k-points, further k-points of its own for the field's response): 56 s on 16 vCPUs (AMD EPYC)."]}}